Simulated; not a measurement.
{"property": "adsorption energy", "adsorbate": "XeF2", "adsorbate_name": "xenon difluoride", "adsorbate_formula": "F2Xe", "surface": "bare Pt(111)", "series": ["Adsorption of fluorinating gases on bare Pt(111), changing the gas", "Adsorption of XeF2 on the close-packed faces of bare metals, changing the metal"], "definition": "The energy of the slab with one adsorbate, less those of the relaxed clean slab and the free adsorbate, so that a negative one means binding. It has no zero-point, thermal or spin–orbit term.", "method": "Plane-wave PAW DFT, with a dipole correction and Gaussian smearing of 0.2 eV, extrapolated to none. r²SCAN+rVV10 relaxed the slabs at a cutoff of 570 eV with a Γ-centred 3×3 mesh. rev-vdW-DF2 and vdW-DF2 each relaxed the lowest structure and its references again, with no search of its own (so a looser form may be lower in it) and with the slab scaled to its own lattice, at 510 eV (570 for vdW-DF2). The free adsorbate is in a box, at Γ with 0.01 eV of smearing. The DFT code's cutoffs are the middle of a smooth edge, and its single points have its search for lower electronic states. The slab's runs have no spin.", "slab": "The slab was cut from the bulk crystal, with 4 atomic layers. The lowest 2 are held at the bulk's places. Its cell has 64 Pt, and one adsorbate on one side, which is 0.94 per nm².", "search": "The learned potential PET-MAD with D3 and another learned potential proposed poses from 208 starts and 24 further moves. DFT took a few steps in 11 trials, and went on to relax 5. The search was for the whole molecule, and didn't look for its reactions, whose products may lie much lower. Starts were put in contact, so a barrier may lie between the gas and a structure here.", "known_errors": "Against 16 measured energies of NH₃ and small organic molecules on Cu, Ag, Au and Pt, r²SCAN+rVV10 failed our check. It missed them by 0.22 eV on average (31% of their mean), always binding too strongly, and changes between like cases by 0.22 eV (42%). The other methods' errors in the energies were 11% in rev-vdW-DF2, 34% in vdW-DF2 and 55% in RPBE (4 cases). None of those adsorbates had F or Xe. Against the RPA on its own structures, on Cu, Ru, Mo and TiN, r²SCAN+rVV10 bound molecules more strongly by 0.42 eV on average (44%, in 38 cases), and atoms and radicals by 0.45 eV (12%, in 17). rev-vdW-DF2 did so by 21% and 13%. In 70 random cases, two searches that were at least as thorough as this one differed by over 0.05 eV in five (by up to 1.2 eV, or about 50%), and in a sixth only one of them found a minimum with the molecule whole. So a lower structure is missed in a few per cent or more. In 25 cases, 1.3 to 2 times the area moved the energy by 0.02 eV on average (1%), and 0.19 at most. On ten metallic faces two more held layers moved CO's and O's energies by 0.06 eV on average (2%), and by 0.13 at most.", "notes": ["The energies here count from the unsheared slab, with the crystal's own stacking."], "adsorption_energy_eV": {"r²SCAN+rVV10": -0.5, "rev-vdW-DF2": -0.35, "vdW-DF2": null}, "why_null": {"vdW-DF2": "It didn't keep this form in that functional. It is split into FXe (bonded to the surface's Pt) and F (bonded to the surface's Pt). Within the adsorbate 1 Xe–F bond opened."}, "agreement": "The 2 functionals agree on the sign. They span 0.15 eV, or 30% of r²SCAN+rVV10's value.", "lower_product_from_another_start": {"about": "So in r²SCAN+rVV10 the whole adsorbate is at best metastable. The barrier to this wasn't calculated and may be high, and other products may lie lower.", "binding": "It is split into Xe (bonded to the surface's Pt) and 2 × F (bonded to the surface's Pt). Within the adsorbate 2 Xe–F bonds opened.", "energy_from_the_same_zero_eV": {"r²SCAN+rVV10": -3.14, "rev-vdW-DF2": -2.58, "vdW-DF2": -2.78}}, "log10_of_the_desorption_rate_per_s": {"about": "Only an estimate, which takes the binding energy for the barrier. Its prefactor of 1e16 per second is assumed, and could be off by two or three powers of ten. Each 0.1 eV of error in the energy is about another, and r²SCAN+rVV10 mostly binds too strongly, so the true rate is probably higher, and may lie outside the range. A reaction may come first.", "150 °C": {"r²SCAN+rVV10": 10, "range_over_the_functionals": [10, 12]}, "300 °C": {"r²SCAN+rVV10": 12, "range_over_the_functionals": [12, 13]}}, "in_r²SCAN+rVV10": {"geometry": {"about": "A bond here is a distance within 0.4 Å of the sum of two covalent radii, or 0.3 Å with H, and a partial one within about 0.7 Å.", "binding": "Its F is near enough to the surface's Pt for a long or partial bond.", "bonds_to_the_surface": {"adsorbate F (which had bonds to 1 Xe) to surface Pt": {"ang": [2.4], "bond_index_ICOBI": [0.09]}}, "height_of_its_lowest_F_over_the_outermost_Pt_ang": 2.4, "its_most_changed_bonds_free_and_adsorbed_ang": {"Xe–F": [[1.993, 2.067], [1.993, 1.993]]}, "largest_move_in_the_slab_but_for_H_ang": {"Pt": 0.03}, "shortest_distance_to_its_periodic_images_ang": 7.78}, "parts_of_the_energy_eV": {"straining_the_slab": 0.01, "straining_the_adsorbate": 0.04, "joining_the_two_in_those_shapes": -0.55}, "rVV10's_term_within_the_whole_eV": -0.28, "bader_charges_e": {"net_on_the_adsorbate's_atoms": -0.05, "at_its_closest_bonds_before_and_after": {"adsorbate F (which had bonds to 1 Xe)": [-0.6, -0.62], "surface Pt": [-0.05, 0.08]}}, "dipole_of_the_free_adsorbate_debye": 0.0, "work_function_clean_and_covered_eV": [5.82, 5.58], "d_band_centre_of_the_clean_site_from_the_fermi_level_eV": {"Pt": -2.36}, "vibrations": {"about": "Harmonic and unscaled. The slab is fixed. Modes against the surface are rough, and those under 100 cm⁻¹ aren't listed.", "free_per_cm": [549, 508, 209, 208], "adsorbed_per_cm": [509, 378, 199, 191], "change_of_zero_point_energy_on_adsorption_eV": 0.0}, "structure": {"about": "In Å, from the slab's nearest atom, with z along the outward normal.", "cell_ang": [[11.102, 0.0, 0.0], [-5.551, 9.615, 0.0], [0.0, 0.0, 28.0]], "adsorbate": ["Xe 1.99 -0.07 3.36", "F 3.74 -0.11 4.32", "F 0.17 -0.02 2.39"], "nearest_atoms_of_the_slab": ["Pt 0.00 0.00 0.00", "Pt 2.80 0.00 -0.02", "Pt 1.41 -2.42 -0.02", "Pt 1.40 2.42 -0.02", "Pt -1.38 -2.42 -0.01", "Pt -1.38 2.42 -0.01", "Pt -2.78 0.00 -0.01", "Pt 4.18 -2.41 0.00", "Pt 5.56 0.00 0.00", "Pt 4.18 2.40 -0.01"]}}, "as_the_other_functionals_relaxed_it": {"rev-vdW-DF2": {"lattice_longer_by_percent": 0.7, "binding": "1 of its F is bonded to 1 Pt of the surface.", "bond_from_its_F_to_Pt_ang": 2.32}}, "orbital_levels_from_the_vacuum_eV": {"about": "An empty level within 1.2 eV of the vacuum is left out.", "r²SCAN+rVV10": {"free_adsorbate": {"highest_filled": -8.55, "lowest_empty": -3.85}}}, "runs_below": "They are those on the slab with its adsorbate, and any that ran out of memory. The references' had like inputs, and are left out with their warnings. The first steps were stopped after six on purpose, which the DFT code can call a failure.", "run_times": ["relaxations with a learned potential, and not DFT (67 atoms): 16 s on one shared H100.", "search for poses with the learned potential PET-MAD-S 1.6.0 and D3 (67 atoms): 478 s on 16 vCPUs (Intel Xeon).", "r²SCAN+rVV10 first steps from several poses in the DFT code, 3 runs (67 atoms): 1,386 to 3,870 s each on 8 vCPUs (AMD EPYC, Intel Xeon).", "r²SCAN+rVV10 relaxation, 4 runs (67 atoms): 263 to 990 s each on 8 vCPUs (AMD EPYC, Intel Xeon).", "r²SCAN+rVV10 forces at displaced structures, for vibrations, in the DFT code (67 atoms): 6,927 s on 8 vCPUs (Intel Xeon).", "r²SCAN+rVV10 single point, 3 runs (67 atoms): 766 to 2,498 s each on 8 vCPUs (Intel Xeon).", "rev-vdW-DF2 relaxation, 2 runs (67 atoms): 197 to 371 s each on 8 vCPUs (AMD EPYC).", "rev-vdW-DF2 single point, 2 runs (67 atoms): 123 to 188 s each on 8 vCPUs (AMD EPYC, Intel Xeon).", "vdW-DF2 relaxation, 2 runs (67 atoms): 798 to 1,155 s each on 8 vCPUs (AMD EPYC, Intel Xeon).", "vdW-DF2 single point, 2 runs (67 atoms): 212 to 221 s each on 16 vCPUs (Intel Xeon)."]}